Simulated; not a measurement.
{"formula": "C6H6BrCdNO3", "space_group": "P-1", "property": "Seebeck coefficient against doping and temperature", "of": {"carriers": "electrons"}, "method": {"name": "Boltzmann equation at a constant relaxation time, on r²SCAN's bands with spin–orbit coupling and without rVV10", "program": "The DFT code and BoltzTraP2 26.3.1", "known_error": "In our only tests with gaps over 1 eV in r²SCAN, on three oxides and TiCoSb, whose gaps reach 2.2 eV, it fell short of all 14 measured coefficients, typically by a third. Our checks add no k-points between the lines that a note describes, so a value can occasionally be off by several times what they show, above all where many bands cross near an edge, as in a supercell."}, "notes": ["Each mass is that of one parabolic band with as many electrons and the same conductivity or Seebeck coefficient.", "While one sign of carrier conducts, the coefficient depends on how the relaxation time changes with energy, and not on its length. The second set of values has scattering in proportion to the density of states, which in doped crystals missed measurements by more, nearly always falling short, and sometimes had the wrong sign.", "The highest power factor is sought among the dopings of 10¹⁷ to 10²¹ per cm³ that give the coefficient the carriers' own sign, and leave the Fermi level within 0.5 eV of the gap.", "Doping only moves the Fermi level in the static crystal's bands, which is crude at 10²¹ per cm³. Phonon drag and polarons are left out, and whether the crystal can be so doped or so heated isn't calculated.", "The remaining notes are on the crystal's structure and ground state.", "The gap in r²SCAN+rVV10 is typically 20 to 30% too narrow, by our tests."], "caution": "Some of these results are doubtful; see the notes after them.", "values": {"net_doping_per_cm3": [1e+18, 1e+19, 1e+20, 1e+21], "seebeck_coefficient_microvolt_per_K": {"300 K": [-674, -475, -277, -83], "600 K": [-717, -518, -319, -114], "900 K": [-738, -540, -340, -136]}, "seebeck_coefficient_with_scattering_by_density_of_states_microvolt_per_K": {"300 K": [-657, -459, -260, -63], "600 K": [-702, -504, -305, -102], "900 K": [-727, -529, -330, -126]}, "seebeck_coefficient_by_axis_microvolt_per_K": {"best conducting": {"300 K": [-678, -480, -282, -93], "600 K": [-724, -526, -327, -123], "900 K": [-744, -545, -346, -141]}, "second": {"300 K": [-668, -469, -270, -70], "600 K": [-707, -508, -309, -102], "900 K": [-729, -531, -332, -127]}, "third": {"300 K": [-699, -501, -305, -116], "600 K": [-740, -541, -342, -133], "900 K": [-762, -564, -365, -162]}}, "conductivity_over_relaxation_time_1e18_per_ohm_m_s": {"300 K": [0.0056, 0.056, 0.55, 4.6], "600 K": [0.0041, 0.041, 0.4, 3.3], "900 K": [0.0031, 0.031, 0.3, 2.5]}, "conductivity_over_relaxation_time_by_axis_1e18_per_ohm_m_s": {"best conducting": {"300 K": [0.009, 0.09, 0.89, 7.7], "600 K": [0.007, 0.07, 0.69, 5.9], "900 K": [0.0054, 0.054, 0.53, 4.6]}, "second": {"300 K": [0.0077, 0.077, 0.76, 5.9], "600 K": [0.0053, 0.053, 0.52, 4.0], "900 K": [0.0038, 0.038, 0.37, 3.0]}, "third": {"300 K": [0.00012, 0.0012, 0.012, 0.13], "600 K": [0.00011, 0.0011, 0.011, 0.1], "900 K": [9.1e-05, 0.00091, 0.009, 0.081]}}, "fermi_level_above_the_conduction_band_bottom_eV": {"300 K": [-0.15, -0.09, -0.03, 0.06], "600 K": [-0.35, -0.23, -0.11, 0.04], "900 K": [-0.56, -0.38, -0.2, 0.0]}, "conductivity_mass_in_electron_masses": {"300 K": [5.0, 5.0, 5.1, 6.2], "600 K": [6.8, 6.8, 7.0, 8.4], "900 K": [9.1, 9.1, 9.3, 11]}, "seebeck_mass_in_electron_masses": {"300 K": [4.0, 4.0, 3.9, 2.9], "600 K": [2.8, 2.8, 2.8, 2.1], "900 K": [2.2, 2.2, 2.2, 1.8]}, "highest_power_factor_over_relaxation_time_1e10_W_per_m_K2_s": {"300 K": 5.3, "600 K": 6.0, "900 K": 5.6}, "doping_at_that_power_factor_per_cm3": {"300 K": 3e+20, "600 K": 4e+20, "900 K": 5e+20}, "seebeck_coefficient_at_that_power_factor_microvolt_per_K": {"300 K": -182, "600 K": -195, "900 K": -199}, "gap_of_these_bands_eV": 3.67}, "structure": {"cell": {"a": 6.941, "b": 7.99, "c": 8.8, "alpha": 74.05, "beta": 92.03, "gamma": 66.51}, "sites": [["N", "2i", 0.2125, 0.1603, 0.2018], ["H", "2i", 0.1431, 0.2978, 0.3734], ["H", "2i", 0.2928, 0.5952, 0.9436], ["H", "2i", 0.2815, 0.0433, 0.0181], ["H", "2i", 0.3422, 0.3168, 0.8429], ["H", "2i", 0.3486, 0.3775, 0.5287], ["H", "2i", 0.3696, 0.1705, 0.621], ["Cd", "2i", 0.1941, 0.8911, 0.3633], ["C", "2i", 0.1905, 0.306, 0.2564], ["C", "2i", 0.2028, 0.6204, 0.235], ["C", "2i", 0.2215, 0.4637, 0.168], ["C", "2i", 0.267, 0.1652, 0.0565], ["C", "2i", 0.2734, 0.4707, 0.0158], ["C", "2i", 0.2989, 0.3181, 0.9599], ["O", "2i", 0.1876, 0.7769, 0.1428], ["O", "2i", 0.2055, 0.589, 0.3859], ["O", "2i", 0.4346, 0.2587, 0.618], ["Br", "2i", 0.2427, 0.9253, 0.6582]], "relaxed_in": "r²SCAN+rVV10", "starting_structure": "a measured one from the Crystallography Open Database"}, "ground_state": {"method": "r²SCAN+rVV10", "program": "dft", "energy_above_hull_meV_per_atom": 164, "magnetic_order": "none"}, "notes_on_the_results": {"notes": ["The electrons are so heavy that they may hop rather than move in bands, which the calculation assumes.", "The bands have a gap of 3.67 eV, against a gap of 3.68 eV without spin–orbit coupling.", "Within 0.3 eV of their bottom, the conduction bands have minima at the zone-boundary point k = (0, 0, 0.5) (one valley) and at a point near k = (−0.33, 0.4, 0.23) (2 valleys, 0.26 eV higher). Here k is in the reciprocal axes of the conventional cell. Valleys with a barrier of under 15 meV between them count as one. Where two bands cross, the interpolation can make the crossing look like a valley.", "The sums count the calculated bands' states within 1.2 eV of the band edges, with BoltzTraP2's limit on the Fermi function's argument (fd._FD_XMAX) set to 60. For the second set, our script finds the mean squared velocity at each energy in bins of 0.005 meV, on up to eight randomly shifted k-meshes.", "BoltzTraP2 interpolated the bands from 482 k-points that symmetry leaves distinct, and misses further points near the edges by about 1 meV. The crystal's lattice planes lie up to 8.3 Å apart, so each k-point near a band edge was put on a line of 16 across the zone, at right angles to those planes. As a check, the sums were repeated with lines of half as many, and with a Fourier series that is smoother from one line to the next, each time with other random shifts. That changes the given tables of Seebeck coefficients and conductivities by 1% or less, with a coefficient's size taken as at least 86 μV/K and at most 500.", "The values without an axis are for grains of all orientations side by side. In so low a symmetry the axes are the conductivity's principal ones, which are found anew at each doping and temperature. It can conduct under 5% as well along the third as it does at best, so the coefficient there is of little use."]}, "run_times": {"this_property": ["r²SCAN single point, 2 runs (36 atoms): 10 s (24 k-points) and 17 s (120 k-points) on 16 vCPUs (AMD EPYC).", "r²SCAN single point with band energies, 2 runs (36 atoms, 24 k-points): 10 s (bands at 7 k-points) and 14 s (bands at 106 k-points) on 16 vCPUs (AMD EPYC).", "r²SCAN+SOC single point with band energies, 2 runs (36 atoms, 24 k-points): 33 s (bands at 61 k-points) and 67 s (bands at 73 k-points) on 16 vCPUs (AMD EPYC).", "r²SCAN+SOC single point with band energies, 2 runs (36 atoms, 24 k-points, bands at 191 k-points): 2.3 to 3.5 min each on 16 vCPUs (Intel Xeon).", "BoltzTraP2, band interpolation and Boltzmann transport, 3 runs (36 atoms, 18 bands): from 16 s (242 irreducible k-points) to 21 s (482 irreducible k-points) on 4 vCPUs (AMD EPYC), summing to 56 s.", "BoltzTraP2, band interpolation and search for valleys (36 atoms, 18 bands, 106 irreducible k-points): 2 s on 4 vCPUs (AMD EPYC).", "Together these used 2.3 vCPU-hours."]}}